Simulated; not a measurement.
{"material": "HfO2 with Al on 6.25% of the cation sites, compensating vacancies on 1.56% of the O sites and uncompensated vacancies on 1.56% of the O sites, stress-free", "series": ["HfO2 with 2 Al on cation sites, 1 anion vacancy and n uncompensated anion vacancies, in a cell of 32 formula units, stress-free: the number n changes", "Fluorite oxides with 2 Al on cation sites, 1 anion vacancy and 1 uncompensated anion vacancy, in a cell of 32 formula units, stress-free: the host changes", "HfO2 with 2 X on cation sites, 1 anion vacancy and 1 uncompensated anion vacancy, in a cell of 32 formula units, stress-free: the element X changes"], "method": "Plane-wave PAW DFT in our DFT code, with static nuclei, in a neutral periodic cell of 32 formula units, Hf30Al2O62. Structures were searched with the learned potential PET-MAD, which also proposed the steps, and relaxed on r²SCAN+rVV10's forces at the k-point (¼, ¼, ¼). Values in r²SCAN, PBEsol and LDA are each relaxed again in that functional, on its own lattice, and HSE06's are single points on the r²SCAN+rVV10 structures. Energies, gaps and charges are taken on four k-points that include Γ, after a search for lower electronic states, which also tries spin in the main method, and in the others if the gap is narrow. A gap is between the last filled and the first empty level there, a defect's included. The smooth cutoff is centred at 570 eV, or 510 eV in HSE06. The cell's edges are free and its angles held. The polar phase's long axis is a, its polar and spacer layers alternate along b, and its polar axis is c. Space groups are those of the pure oxides. The starting state was tested for a plateau by relaxing its atoms further, towards 0.001 eV/Å, and then its cell if they moved, and any fall of over 0.5 meV per formula unit was kept. The reversed states and any minimum on a route weren't tested so. The cations are in one fixed quasi-random arrangement. Coordinations are Hoppe's effective ones, with their weighted bond lengths. The dopants' and vacancies' sites aren't searched again in the reversed state, so it can differ in energy. Uniform reversal is a climbing elastic band on which the rows of anions along c are held in step, as is the ions' net shift along a and b. The atoms are otherwise free. A barrier is its top over the starting state. That top wasn't tested for a second unstable direction, so a lower way may lie beside it. The polarisation is half the charge that a reversal moves along c, by Berry phases. Those phases, and the images' and the reversed state's energies, are at (¼, ¼, ¼). The steepest slope is the field along c at which the band's own path would run downhill throughout. Nothing is relaxed in a field, so it only estimates the intrinsic coercive field. Real films switch by nuclei and moving walls, at lower fields.", "known_errors": ["The checks against measurements give mean differences, for r²SCAN+rVV10 unless another method is named. Our marks were set beforehand. A value's is in brackets, and changes between compositions or stresses have to be within 50% of their size, with 80% going the right way.", "The polarisation by the tetragonal route, against spontaneous ones inferred from Y-doped HfO2 films: 12% off on 3 values (mark 20%). This met our marks.", "That polarisation, against √3 times the remanent one of (111) HfO2 films with Ce, Y or Zr: 2.1 times as large on 5 values (mark 20%); the changes are 46% off; 2 of 2 go the right way. This missed our marks. A remanent value counts only the part of a film that is polar and switches.", "The steepest slope of a uniform reversal's energy against its polarisation, on the route where it's least, against the coercive fields along c of (111) HfO2 films with Ce, Y or Zr: 7.7 times as large on 5 values (mark 50%). This missed our marks. Films switch by nuclei and moving walls.", "Barriers have no measured values. Other dopants weren't checked, nor the effects of vacancies or strain.", "VASP's r²SCAN+rVV10 differs by 4% on 22 barriers (of 74 meV per formula unit on average).", "In undoped crystals, on 24 barriers (of 106 meV per formula unit on average), the differences from the RPA are 5% for r²SCAN+rVV10, 7% for r²SCAN, 5% for PBEsol, 9% for LDA and 12% for HSE06.", "The free path is searched twice, the second time harder, and the lower sound one is kept. ", "Our DFT code warns that the Berry phases' mesh is coarse, but 2×2×4 k-points changed 15 polarisations by 0.3% at most.", "Another quasi-random arrangement of the dopants changed 48 uniform barriers by 11% on average, and 37 meV per formula unit at most."], "starting_state": {"r²SCAN+rVV10": {"a_b_c_A": [5.212, 4.992, 5.02], "volume_per_cation_site_A3": 32.66, "by_element": {"Al": {"coordination": 5.1, "bond_A": 1.906, "bader_charge_e": 2.59}, "Hf": {"coordination": 6.5, "bond_A": 2.124, "bader_charge_e": 2.69}, "O": {"coordination": 3.3, "bond_A": 2.107, "bader_charge_e": -1.38}}, "mean_anion_shifts_from_fluorite_A": {"tetragonal_along_a": 0.353, "polar_along_c": 0.259, "antipolar_along_c": 0.263}}, "gap_eV": {"r²SCAN+rVV10": 1.83, "HSE06": 2.41}}, "uniform_reversal": {"by the tetragonal structure": {"motion": "The threefold oxygens go back through their fluorite sites, and the same layers end polar.", "barrier_meV_per_formula_unit": {"r²SCAN+rVV10": 81.3, "r²SCAN": 77.5, "PBEsol": 75.4, "LDA": 80.7, "HSE06": 74.2}, "polarisation_uC_per_cm2": {"r²SCAN+rVV10": 51.5, "r²SCAN": 49.8, "PBEsol": 52.1, "LDA": 54.7}, "steepest_slope_as_a_field_there_and_back_MV_per_cm": {"r²SCAN+rVV10": [15.8, 8.0], "r²SCAN": [16.1, 5.8], "PBEsol": [15.3, 8.1], "LDA": [14.5, 8.7]}, "reversed_state's_energy_meV_per_formula_unit": {"r²SCAN+rVV10": 57.4, "r²SCAN": 55.9, "PBEsol": 53.4, "LDA": 56.7}, "r²SCAN+rVV10": {"tetragonal_minimum": "a distorted one, in which only 40% of the Hf and Zr that could have eight bonds keep them", "anions'_mean_travel_against_the_cations_A": 0.515, "effective_charge_of_an_anion_over_that_travel_e": -2.1, "images": {"charge_switched_uC_per_cm2": [0.0, 6.2, 12.6, 19.8, 27.6, 35.4, 41.5, 51.4, 63.9, 74.5, 82.6, 90.4, 103.0], "energy_meV_per_formula_unit": [0.0, 7.2, 26.8, 46.0, 52.5, 47.9, 43.8, 51.8, 71.5, 81.5, 75.2, 64.1, 57.4], "largest_force_left_eV_per_A": 0.06}}, "top": {"r²SCAN+rVV10": {"a_b_c_A": [5.217, 5.025, 5.03], "volume_per_cation_site_A3": 32.96, "by_element": {"Al": {"coordination": 4.4, "bond_A": 1.877, "bader_charge_e": 2.59}, "Hf": {"coordination": 6.1, "bond_A": 2.112, "bader_charge_e": 2.69}, "O": {"coordination": 3.1, "bond_A": 2.095, "bader_charge_e": -1.38}}, "mean_anion_shifts_from_fluorite_A": {"tetragonal_along_a": 0.335, "polar_along_c": -0.141, "antipolar_along_c": -0.148}}, "gap_eV": {"r²SCAN+rVV10": 1.51, "HSE06": 2.1}}}, "with the layers changing roles": {"motion": "The spacer layers turn polar as the polar ones turn into spacers. Halfway is the Pbcn structure, or the tetragonal one where the antipolar shift vanishes.", "barrier_meV_per_formula_unit": {"r²SCAN+rVV10": 73.8, "r²SCAN": 70.1, "PBEsol": 70.2, "LDA": 73.8, "HSE06": 67.5}, "polarisation_uC_per_cm2": {"r²SCAN+rVV10": 45.9, "r²SCAN": 43.1, "PBEsol": 46.8, "LDA": 49.7}, "steepest_slope_as_a_field_there_and_back_MV_per_cm": {"r²SCAN+rVV10": [13.9, 8.0], "r²SCAN": [14.8, 7.8], "PBEsol": [13.7, 7.9], "LDA": [13.2, 8.4]}, "reversed_state's_energy_meV_per_formula_unit": {"r²SCAN+rVV10": 45.8, "r²SCAN": 43.4, "PBEsol": 42.5, "LDA": 46.5}, "antipolar_shift_near_halfway_A": {"r²SCAN+rVV10": 0.05, "r²SCAN": 0.06, "PBEsol": 0.05, "LDA": 0.04}, "r²SCAN+rVV10": {"anions'_mean_travel_against_the_cations_A": 0.491, "effective_charge_of_an_anion_over_that_travel_e": -1.96, "images": {"charge_switched_uC_per_cm2": [0.0, 5.1, 10.3, 15.8, 21.0, 28.0, 37.0, 48.6, 56.8, 64.2, 68.3, 74.7, 80.6, 86.3, 91.8], "energy_meV_per_formula_unit": [0.0, 4.7, 16.8, 31.9, 45.5, 54.7, 58.2, 63.4, 70.4, 73.8, 73.1, 67.7, 58.9, 50.0, 45.8], "largest_force_left_eV_per_A": 0.07}}, "top": {"r²SCAN+rVV10": {"a_b_c_A": [5.205, 5.024, 5.025], "volume_per_cation_site_A3": 32.86, "by_element": {"Al": {"coordination": 4.8, "bond_A": 1.879, "bader_charge_e": 2.59}, "Hf": {"coordination": 6.1, "bond_A": 2.116, "bader_charge_e": 2.69}, "O": {"coordination": 3.1, "bond_A": 2.095, "bader_charge_e": -1.39}}, "mean_anion_shifts_from_fluorite_A": {"tetragonal_along_a": 0.315, "polar_along_c": -0.081, "antipolar_along_c": 0.112}}, "gap_eV": {"r²SCAN+rVV10": 1.73, "HSE06": 2.29}}}, "across the cation planes": {"motion": "The threefold oxygens go on through a plane of cations, by the Pbcm structure. That moves charge the opposite way to the other two routes.", "barrier_meV_per_formula_unit": {"r²SCAN+rVV10": 159.3, "r²SCAN": 171.8, "PBEsol": 157.1, "LDA": 151.9, "HSE06": 185.5}, "polarisation_uC_per_cm2": {"r²SCAN+rVV10": 71.1, "r²SCAN": 72.9, "PBEsol": 70.2, "LDA": 69.6}, "steepest_slope_as_a_field_there_and_back_MV_per_cm": {"r²SCAN+rVV10": [18.4, 15.6], "r²SCAN": [18.7, 16.6], "PBEsol": [18.6, 16.1], "LDA": [19.6, 17.3]}, "reversed_state's_energy_meV_per_formula_unit": {"r²SCAN+rVV10": 36.7, "r²SCAN": 34.3, "PBEsol": 32.2, "LDA": 34.6}, "r²SCAN+rVV10": {"anions'_mean_travel_against_the_cations_A": 0.735, "effective_charge_of_an_anion_over_that_travel_e": -2.04, "images": {"charge_switched_uC_per_cm2": [0.0, 6.3, 15.9, 30.1, 49.5, 72.6, 91.9, 109.1, 123.4, 134.9, 142.2], "energy_meV_per_formula_unit": [0.0, 7.6, 37.6, 89.3, 139.8, 159.2, 146.9, 118.6, 79.4, 45.6, 36.7], "largest_force_left_eV_per_A": 0.07}}, "top": {"r²SCAN+rVV10": {"a_b_c_A": [5.231, 4.934, 4.952], "volume_per_cation_site_A3": 31.95, "by_element": {"Al": {"coordination": 4.8, "bond_A": 1.888, "bader_charge_e": 2.58}, "Hf": {"coordination": 6.2, "bond_A": 2.117, "bader_charge_e": 2.67}, "O": {"coordination": 3.1, "bond_A": 2.088, "bader_charge_e": -1.38}}, "mean_anion_shifts_from_fluorite_A": {"tetragonal_along_a": 0.379, "polar_along_c": 0.625, "antipolar_along_c": 0.63}}, "gap_eV": {"r²SCAN+rVV10": 1.55, "HSE06": 2.12}}}}, "easiest_uniform_route": {"r²SCAN+rVV10": "with the layers changing roles", "r²SCAN": "with the layers changing roles", "PBEsol": "with the layers changing roles", "LDA": "with the layers changing roles", "HSE06": "with the layers changing roles"}, "lowest_free_path_found": {"no_result": "PET-MAD would relax an uncompensated vacancy as a charged one, so it searched for a free path with those filled. "}, "changes": {"from": "HfO2 with Al on 6.25% of the cation sites and compensating vacancies on 1.56% of the O sites, stress-free", "the barrier to uniform reversal by the tetragonal structure, in meV per formula unit": {"r²SCAN+rVV10": 21.2, "r²SCAN": 21.7, "PBEsol": 19.3, "LDA": 20.7, "HSE06": 19.8, "methods_agree_on_the_sign": "yes"}, "the barrier to uniform reversal with the layers changing roles, in meV per formula unit": "Not compared, as the two cases' bands pass by different structures halfway.", "the barrier to uniform reversal across the cation planes, in meV per formula unit": {"r²SCAN+rVV10": 4.7, "r²SCAN": 3.2, "PBEsol": 3.9, "LDA": 4.2, "HSE06": 1.8, "methods_agree_on_the_sign": "too close to tell"}, "the polarisation that reverses by the tetragonal structure, in μC/cm²": {"r²SCAN+rVV10": 7.0, "r²SCAN": 7.9, "PBEsol": 6.7, "LDA": 6.4, "methods_agree_on_the_sign": "yes"}, "the polarisation that reverses across the cation planes, in μC/cm²": {"r²SCAN+rVV10": -1.3, "r²SCAN": -1.0, "PBEsol": -1.2, "LDA": -1.1, "methods_agree_on_the_sign": "yes"}}, "r²SCAN+rVV10_structure_at_the_top_with_the_layers_changing_roles": {"cell_A": [[10.411, 0.0, 0.0], [0.0, 10.048, 0.0], [0.0, 0.0, 10.051]], "fractional_positions": {"Al": "0.9987 0.0027 0.0147; 0.2181 0.5090 0.2676", "Hf": "0.0122 0.9959 0.5287; 0.9933 0.2431 0.2583; 0.9969 0.2471 0.7798; 0.0099 0.5078 0.0172; 0.0155 0.4941 0.5188; 0.9953 0.7571 0.2627; 0.9803 0.7562 0.7703; 0.2358 0.0102 0.2665; 0.2582 0.0153 0.7543; 0.2594 0.2765 0.0386; 0.2624 0.2621 0.5155; 0.2464 0.4981 0.7691; 0.2625 0.7521 0.0285; 0.2645 0.7378 0.4990; 0.4988 0.9986 0.0298; 0.5084 0.9859 0.5235; 0.5024 0.2497 0.2789; 0.4885 0.2551 0.7848; 0.4968 0.5103 0.0311; 0.5198 0.4886 0.5282; 0.4937 0.7400 0.2657; 0.4855 0.7534 0.7754; 0.7442 0.9948 0.2764; 0.7394 0.9958 0.7770; 0.7523 0.2476 0.0253; 0.7660 0.2491 0.5287; 0.7477 0.4958 0.2727; 0.7432 0.4881 0.7792; 0.7521 0.7536 0.0256; 0.7611 0.7482 0.5223", "O": "0.1529 0.1416 0.1410; 0.0875 0.1140 0.3804; 0.1614 0.1193 0.6203; 0.0832 0.0835 0.8774; 0.0974 0.3862 0.1514; 0.1656 0.3843 0.3953; 0.1081 0.3663 0.6501; 0.1442 0.3742 0.8989; 0.1583 0.6252 0.1370; 0.0916 0.6188 0.3763; 0.1691 0.6095 0.6219; 0.0984 0.6396 0.8834; 0.0942 0.8828 0.1117; 0.1505 0.8683 0.3877; 0.1057 0.8781 0.6737; 0.4045 0.1501 0.1281; 0.3418 0.1258 0.3828; 0.4093 0.1219 0.6426; 0.3289 0.1522 0.8821; 0.3423 0.4183 0.1592; 0.4165 0.3594 0.4172; 0.3584 0.3761 0.6572; 0.3950 0.3860 0.9076; 0.3361 0.6217 0.3513; 0.4153 0.6296 0.6271; 0.3438 0.6320 0.8888; 0.3499 0.8883 0.1488; 0.4050 0.8631 0.3973; 0.3521 0.8729 0.6391; 0.3748 0.8863 0.8946; 0.6516 0.1141 0.1334; 0.5888 0.1041 0.3790; 0.6658 0.0999 0.6227; 0.5822 0.1055 0.8792; 0.5960 0.3747 0.1512; 0.6597 0.3635 0.3998; 0.6099 0.3553 0.6534; 0.6424 0.3624 0.9020; 0.6474 0.6189 0.1335; 0.5896 0.6049 0.3779; 0.6736 0.5978 0.6227; 0.5871 0.6081 0.8734; 0.5968 0.8710 0.1481; 0.6522 0.8640 0.3999; 0.6033 0.8559 0.6495; 0.6369 0.8648 0.8997; 0.9075 0.1155 0.1202; 0.8404 0.1366 0.3769; 0.9156 0.1347 0.6312; 0.8308 0.1466 0.8702; 0.8475 0.3658 0.1517; 0.9087 0.3780 0.3953; 0.8605 0.3802 0.6509; 0.8979 0.3845 0.9005; 0.9013 0.6247 0.1317; 0.8422 0.6374 0.3755; 0.9193 0.6392 0.6240; 0.8390 0.6380 0.8790; 0.8421 0.8625 0.1610; 0.9044 0.8810 0.4005; 0.8520 0.8801 0.6509; 0.8991 0.8894 0.9091"}}, "run_times": ["tighter r²SCAN+rVV10 relaxations of the phases in our DFT code, 5 runs (94 atoms): 78 to 500 s each on 8 vCPUs (AMD EPYC, Intel Xeon).", "one route's r²SCAN+rVV10 relaxations and elastic bands in our DFT code, with starts and steps from PET-MAD, 4 runs (94 atoms): 2,769 to 4,963 s each on 8 vCPUs (AMD EPYC).", "a search for paths with PET-MAD, and its r²SCAN+rVV10 saddles in our DFT code, 2 runs (94 atoms): 874 to 1,566 s each on 16 vCPUs (AMD EPYC).", "r²SCAN+rVV10 single points in our DFT code, with a search for lower electronic states and Bader charges (94 atoms): 2,734 s on 16 vCPUs (AMD EPYC).", "the phases, bands and saddle relaxed again in r²SCAN, in our DFT code, with steps from PET-MAD (94 atoms): 4,280 s on 8 vCPUs (AMD EPYC).", "tighter r²SCAN relaxations of the phases in our DFT code (94 atoms): 419 s on 8 vCPUs (AMD EPYC).", "r²SCAN single points in our DFT code, with a search for lower electronic states (94 atoms): 543 s on 16 vCPUs (AMD EPYC).", "the phases, bands and saddle relaxed again in PBEsol, in our DFT code, with steps from PET-MAD (94 atoms): 2,435 s on 8 vCPUs (AMD EPYC).", "tighter PBEsol relaxations of the phases in our DFT code (94 atoms): 217 s on 8 vCPUs (AMD EPYC).", "PBEsol single points in our DFT code, with a search for lower electronic states (94 atoms): 190 s on 16 vCPUs (AMD EPYC).", "the phases, bands and saddle relaxed again in LDA, in our DFT code, with steps from PET-MAD (94 atoms): 3,336 s on 8 vCPUs (AMD EPYC).", "tighter LDA relaxations of the phases in our DFT code (94 atoms): 382 s on 8 vCPUs (Intel Xeon).", "LDA single points in our DFT code, with a search for lower electronic states (94 atoms): 130 s on 16 vCPUs (AMD EPYC).", "HSE06 single points in our DFT code, with a search for lower electronic states (94 atoms): 157 s on one H200.", "r²SCAN+rVV10 single points in our DFT code, with a search for lower electronic states and Berry phases (94 atoms): 1,537 s on 16 vCPUs (AMD EPYC).", "r²SCAN single points in our DFT code, with a search for lower electronic states and Berry phases (94 atoms): 1,554 s on 16 vCPUs (AMD EPYC).", "PBEsol single points in our DFT code, with a search for lower electronic states and Berry phases (94 atoms): 273 s on 16 vCPUs (AMD EPYC).", "LDA single points in our DFT code, with a search for lower electronic states and Berry phases (94 atoms): 422 s on 16 vCPUs (AMD EPYC)."]}